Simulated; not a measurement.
{"formula": "PtSnO4", "space_group": "P2/m", "property": "effective masses", "method": {"name": "r²SCAN without spin–orbit coupling or phonons, as the bare bands' conductivity masses, averaged over each edge's carriers at 300 K", "program": "The DFT code and BoltzTraP2 26.3.1"}, "notes": ["A carrier's mass is the harmonic mean over directions.", "The distance to the next band is the least at one k-point, among the states within 0.1 eV of the edge.", "Spin–orbit coupling on its heavy atoms can change the masses markedly.", "Coordinates of k are in the reciprocal axes of the conventional cell."], "caution": "Some of these results are doubtful; see the notes after them.", "values": {"electron_mass_mₑ": 0.45, "electron_masses_by_direction_mₑ": {"at 2° from [101]": 0.28, "at 3° from [10−1]": 0.63, "along b": 0.64}, "electron_density_of_states_mass_mₑ": 0.52, "effective_density_of_conduction_states_at_300_K_per_cm3": 9.3e+18, "conduction_bottom_at": "zone-boundary point k = (0.5, 0, −0.5)", "distance_to_the_next_conduction_band_eV": 2.79, "hole_mass_mₑ": 1.8, "hole_masses_by_direction_mₑ": {"along b": 1.5, "at 6° from [101]": 1.8, "at 7° from [10−1]": 2.5}, "hole_density_of_states_mass_mₑ": 2.4, "effective_density_of_valence_states_at_300_K_per_cm3": 9.1e+19, "valence_top_at": "zone-boundary point k = (0, 0.5, 0)", "distance_to_the_next_valence_band_eV": 0.91}, "structure": {"cell": {"a": 4.622, "b": 3.197, "c": 4.666, "beta": 90.5}, "sites": [["Pt", "1a", 0, 0, 0], ["Sn", "1h", 0.5, 0.5, 0.5], ["O", "2m", 0.2951, 0, 0.3141], ["O", "2n", 0.1977, 0.5, 0.8252]], "relaxed_in": "r²SCAN", "starting_structure": "a calculated one from the Open Quantum Materials Database"}, "ground_state": {"method": "r²SCAN", "program": "dft", "energy_above_hull_meV_per_atom": 27, "magnetic_order": "none"}, "notes_on_the_results": {"notes": ["HSE06 puts the valence top at zone-boundary point k = (0.5, 0, −0.5), so the holes' masses may differ from these.", "The gap of these bands, 0.38 eV, is well under HSE06's with spin–orbit coupling, 1.71, so a light band's mass is probably too light.", "The remaining notes are on the crystal's structure and ground state.", "In r²SCAN, a gap as narrow as this crystal's is often half the real one, or less."], "on_the_method": {"known_error": "These bands' gap is far from HSE06's, which our tests don't cover, and a light band's mass can then be off by a factor of two or more."}}, "run_times": {"this_property": ["r²SCAN single point with band energies, 5 runs (6 atoms, 300 k-points): from 9 s (bands at 215 k-points) to 14 s (bands at 320 k-points) on 4 vCPUs (Intel Xeon), summing to 59 s.", "BoltzTraP2, band interpolation and Boltzmann transport (6 atoms, 2 bands, 712 irreducible k-points): 17 s on 4 vCPUs (AMD EPYC).", "Together these used 5.1 vCPU-minutes."]}}